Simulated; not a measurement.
{"formula": "Rb2MoO4", "space_group": "Pnma", "property": "large polarons", "method": {"name": "r²SCAN, by Fröhlich's model and Feynman's solution of it, from the band masses, the Born charges and the vibrations at Γ", "program": "dft", "known_error": "In our tests on six simple semiconductors and halides, the electrons' coupling lay within 20% of the value that follows from measurements in five (listed by Devreese, arXiv:cond-mat/0004497) and was half of it in CuCl (whose measured phonon we took from memory), and holes, edges of d or f bands and compounds of Pb, Bi or Po weren't tested."}, "notes": ["The remaining notes are on the crystal's structure and ground state.", "A real form can lie above another if it is made at high pressure or temperature. DFT can also misrank two forms, as r²SCAN puts rutile above anatase, and hcp Co above bcc.", "In a wide-gap oxide of Ti, V, Nb, Ta, Mo or W, the gap in r²SCAN is typically 0 to 15% below the measured edge of absorption, by our tests."], "caution": "Some of these results are doubtful; see the notes after them.", "structure": {"cell": {"a": 8.115, "b": 6.341, "c": 11.11}, "sites": [["Rb", "4c", 0.0006, 0.25, 0.2078], ["Rb", "4c", 0.3364, 0.25, 0.925], ["Mo", "4c", 0.282, 0.25, 0.5806], ["O", "4c", 0.1892, 0.25, 0.4357], ["O", "4c", 0.4985, 0.25, 0.5678], ["O", "8d", 0.2154, 0.0222, 0.6586]], "relaxed_in": "r²SCAN", "starting_structure": "a calculated one from the Materials Project"}, "values": {"electron_frohlich_coupling": null, "electron_polaron_binding_meV": null, "electron_polaron_mass_m_e": null, "hole_frohlich_coupling": null, "hole_polaron_binding_meV": null, "hole_polaron_mass_m_e": null, "mean_longitudinal_polar_phonon_meV": null}, "ground_state": {"method": "r²SCAN", "program": "dft", "energy_above_hull_meV_per_atom": 7, "magnetic_order": "none"}, "notes_on_the_results": {"notes": ["A vibration at Γ is imaginary, at 27i cm⁻¹, so the crystal would distort. That vibration's kinetic energy is 48% O, 41% Rb and 11% Mo. The model can't be solved with that vibration. ε∞, which doesn't depend on the vibrations, is 2.60.", "The remaining notes are on the crystal's structure and ground state.", "The crystal lies 7 meV per atom above another structure of this formula, a measured one (COD 2107023) in space group C2/m."]}, "run_times": {"this_property": ["r²SCAN DFPT Γ-point phonons, permittivity and Born charges with their ground state (28 atoms, 18 k-points, further k-points of its own for the field's response): 2.5 min on 4 vCPUs (AMD EPYC 9R45).", "r²SCAN single point with band energies, 2 runs (28 atoms, 18 k-points): 15 s (bands at 10 k-points) and 32 s (bands at 56 k-points) on 16 vCPUs (Intel Xeon).", "r²SCAN single point with band energies, 3 runs (28 atoms, 18 k-points): from 27 s (bands at 7 k-points) to 29 s (bands at 4 k-points) on 4 vCPUs (Intel Xeon), summing to 85 s.", "Together these used 28 vCPU-minutes."]}}